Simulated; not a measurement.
{"formula": "BaPd4B", "space_group": "P6/mmm", "property": "Bader charges", "method": {"name": "r²SCAN, with Bader's analysis of the density", "program": "our DFT code", "known_error": "In our tests on over 100 crystals, our DFT code's and VASP's mean charges of an element differed by 0.01 e in the median, and by about 0.3 e at most, in perchlorates, where our DFT code's match a calculation with all the electrons."}, "notes": ["Sites are numbered by element in the order of the structure's list, and are given only where an element's atoms differ by 0.05 e or more.", "A Bader charge is not an oxidation state: in a salt it's usually smaller, and in an alloy it also counts how the atoms share the space.", "Our own script averages the atoms' charges, and gives any maximum of the density on a bond between two like atoms of a non-metal or metalloid to those atoms.", "Electrons between the atoms, as in an electride, count as an atom's unless the density has a maximum there."], "caution": "The crystal's structure or ground state is in some doubt; see the notes after the results.", "values": {"mean_charges_e": {"Ba": 1.27, "Pd": -0.34, "B": 0.1}, "charges_of_unlike_sites_e": {"Pd1": -0.38, "Pd2": -0.33}, "mean_basin_volumes_Å3": {"Ba": 22.9, "Pd": 18.4, "B": 7.5}}, "structure": {"cell": {"a": 5.645, "c": 7.528}, "sites": [["Ba", "1a", 0, 0, 0], ["Ba", "1b", 0, 0, 0.5], ["Pd", "2c", "1/3", "2/3", 0], ["Pd", "6i", 0.5, 0, 0.3058], ["B", "2d", "1/3", "2/3", 0.5]], "relaxed_in": "r²SCAN", "starting_structure": "a calculated one from the Open Quantum Materials Database"}, "ground_state": {"method": "r²SCAN", "program": "our DFT code", "energy_above_hull_meV_per_atom": 12, "magnetic_order": "none"}, "notes_on_the_results": {"notes": ["The remaining notes are on the crystal's structure and ground state.", "The crystal lies 12 meV per atom above another structure of this formula, one from the Materials Project in space group Pnma."]}, "run_times": {"this_property": ["Our DFT code, r²SCAN single point with Bader charges (12 atoms, 567 k-points): 24 s on 4 vCPUs (AMD EPYC)."]}}